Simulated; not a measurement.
{"property": "XPS core-level shifts at a defect", "host": "4H-SiC", "formula": "SiC", "space_group": "P6_3mc", "defect": "vanadium (V, which isn't a vacancy) on a site of Si next to an interstitial F", "symbol": "V_Si–F_i(+2)", "charge": 2, "series": ["Core-level shifts of F in 4H-SiC", "Core-level shifts of V in 4H-SiC", "Core-level shifts of the host's atoms around a guest on a site of Si next to an interstitial F in 4H-SiC"], "method": "Every value is calculated by DFT, and not measured, in the plane-wave PAW program VASP 6.6.1. The cell has 160 sites, on a lattice from r²SCAN in our DFT code, with one mean-value k-point, a cutoff of 410 eV and the PAW files C, F, Si_GW and V_sv. The start is the lowest state of this charge in an earlier search of many sites, shapes and spins, in r²SCAN and HSE06. Its relaxation is in the meta-GGA r²SCAN, as a closed shell. That state's bonds, charges and core levels are used to choose at most three atoms, within 5.5 Å of the defect. On that structure, r²SCAN, the screened hybrid HSE06 and the GGA PBEsol give each one's binding energy as the difference of two total energies (ΔSCF), without and with a whole core hole. Its electron leaves the cell, the valence electrons relax, and the atoms and the other core electrons are held. The hole has no spin, and there is no spin–orbit coupling. Such an energy holds a constant of the PAW file, so only its shift is given, from a reference in the same supercell. Our own code aligns each cell with the perfect one by its far atoms' core levels, and takes out the potential of a charged defect's images, as Kumagai and Oba's point charges (Phys. Rev. B 89, 195205) in the crystal's calculated static permittivity. Bader charges are from critic2, with the smooth valence density summed in the whole density's basins, so they can differ from all-electron ones. The warm-ups start from neutral atoms' density, which in a charged cell draws a harmless warning from VASP's mixer (BRMIX).", "definitions": "A positive shift is to a higher binding energy. It's that between two peaks of one sample, with one Fermi level, in the limit of few defects. A defect that moves the Fermi level also moves all the peaks together, which isn't counted. A charged defect's own potential is counted, with no screening by free carriers or by a nearby defect of the other sign. The initial-state part is from the Kohn–Sham core level in the ground state, and the screening part is the rest, which is negative where the electrons screen the hole better than at the reference. The final state is the one that an SCF with a closed shell reached, and there are no satellites, widths or intensities. Few atoms lie beside a dilute defect, so a shift doesn't show that its peak could be seen. A small v is a vacancy.", "lab_check": "This method missed its lab check, whose mark was a mean miss of 25%. On 36 shifts of a host's atom with one or two known bonds changed, r²SCAN's mean miss was 0.63 eV, or 56% of the measured shifts' mean size (59% in HSE06 and 52% in PBEsol). Of the 34 that were measured at 0.3 eV or more, it gave 33 the right sign and 1 almost no shift, but it gave the smaller shift of Si–H in silicon the wrong sign. All are lines of O, C, Si, Ge or As, so no metal's line was checked, and none was measured at a lone defect in a bulk crystal. They are of the same bond at a surface, at an interface or in a film, where its strain, screening and charge differ. Our shift was too large in 13 of the 14 where our defect was charged (mostly O–H), and too small in 15 of the 22 where it was neutral. On 6 shifts between two forms of a guest, mostly in heavily doped or implanted samples, r²SCAN's mean miss was 2.55 eV (89%), with every sign right. Most of that miss is from two shifts in SiO₂ between forms of opposite charge, which it made about 2.5 times too large.", "known_error": "In our tests in r²SCAN, a cell about twice as large moved 35 shifts at 16 charged defects by a mean 0.02 eV (1.5% of their mean size) and at most 0.08, and 12 shifts at 6 neutral ones by a mean 0.04 eV (6%) and at most 0.15, at a deep defect in silicon. A cutoff of 600 eV with harder PAW files for the light elements moved 20 shifts by a mean 0.01 eV (0.7%). Like atoms' core levels in the perfect cells differ by up to 0.04 eV, and mostly by under 0.01, so a shift of under 0.1 eV means little. Searching 61 defects again, with three times the random moves, found a lower state at 7 of their 183 stable charges (4%).", "lines": [{"line": "F 1s", "atom": "F1", "which": "the defect's own F", "neighbours_in_r²SCAN": "1 C at 1.46 Å and 1 V at 1.88 Å", "Bader_charge_in_r²SCAN_e": -0.7, "against": "the line of F_C(+1) in the same crystal", "shift_eV": {"r²SCAN": -0.17, "HSE06": -0.04, "PBEsol": -0.08}, "agreement_between_methods": "The three methods don't settle the sign, as at least one is within 0.1 eV of zero. They span 0.13 eV.", "parts_in_r²SCAN_eV": {"initial_state": 0.03, "screening": -0.2}, "alignment_and_images_included_in_r²SCAN_eV": 0.36, "reference_sites_in_r²SCAN": [{"neighbours": "2 Si at 1.79 to 1.80 Å", "Bader_charge_e": -0.99}]}, {"line": "V 2p", "atom": "V2", "which": "the defect's own V", "neighbours_in_r²SCAN": "1 F at 1.88 Å, 4 C at 1.92 to 2.05 Å and 3 Si at 2.51 to 2.52 Å", "Bader_charge_in_r²SCAN_e": 1.63, "against": "the line of V_Si(+1) in the same crystal", "note": "With the hole in the reference the lowest empty level lies only 0.17 eV in PBEsol above the highest filled one, at this k-point. So some charge may have fallen towards that hole, or another final state may lie close by, and this shift is less sure.", "shift_eV": {"r²SCAN": 0.4, "HSE06": 0.39, "PBEsol": 0.43}, "agreement_between_methods": "The three methods agree on the sign. They span 0.04 eV, or 10% of their mean size.", "parts_in_r²SCAN_eV": {"initial_state": 0.48, "screening": -0.08}, "alignment_and_images_included_in_r²SCAN_eV": 0.36, "reference_sites_in_r²SCAN": [{"neighbours": "4 C at 1.91 to 1.92 Å", "Bader_charge_e": 1.62}]}, {"line": "C 1s", "atom": "C3", "which": "the C whose bonds the defect changes most, or one of several such, which is on or near a site of its own, 1.5 Å from the nearest part of the defect", "neighbours_in_r²SCAN": "1 F at 1.46 Å and 3 Si at 1.87 Å", "Bader_charge_in_r²SCAN_e": -1.5, "against": "the line of C on the same kind of site in the perfect crystal", "shift_eV": {"r²SCAN": 2.85, "HSE06": 2.95, "PBEsol": 2.71}, "shift_from_the_mean_line_of_all_its_sites_eV": {"r²SCAN": 2.87, "HSE06": 2.98, "PBEsol": 2.74}, "agreement_between_methods": "The three methods agree on the sign. They span 0.24 eV, or 8% of their mean size.", "parts_in_r²SCAN_eV": {"initial_state": 2.49, "screening": 0.36}, "alignment_and_images_included_in_r²SCAN_eV": 0.68, "reference_sites_in_r²SCAN": [{"share": 0.5, "neighbours": "4 Si at 1.88 to 1.90 Å", "Bader_charge_e": -2.73, "shift_from_the_mean_eV": -0.03}, {"is_this_atom's": true, "share": 0.5, "neighbours": "4 Si at 1.89 Å", "Bader_charge_e": -2.73, "shift_from_the_mean_eV": 0.03}]}], "structure_in_r²SCAN": {"shape": "One F lies 0.86 Å from a 4-fold site of Si, with 1 C at 1.46 Å and 1 V at 1.88 Å. One V lies between the sites, with 1 F at 1.88 Å, 4 C at 1.92 to 2.05 Å and 3 Si at 2.51 to 2.52 Å. Those two atoms are 1.88 Å apart. The site of Si that holds F is of kind 1 of 2, which has 4 C at 1.88 to 1.89 Å in the perfect crystal.", "largest_force_eV_per_Å": 0.03, "triplet_above_the_closed_shell_at_this_structure_and_k_point_eV": 1.54, "nearest_and_most_shifted_atoms": {"columns": "atom, x, y and z (Å from the defect's middle), Bader charge (e), and initial-state shift (eV; C 1s, F 1s, Si 2p and V 2p) from its own site in the perfect crystal, or for one of the defect's own atoms from its reference", "rows": ["F1 0.000 -0.063 0.936 -0.70 +0.03", "V2 0.001 0.063 -0.936 +1.63 +0.48", "C3 0.002 0.073 2.391 -1.50 +2.49", "C4 -1.639 1.021 -0.663 -2.27 +1.17", "C5 1.641 1.020 -0.658 -2.28 +1.14", "C6 0.000 -1.851 -0.691 -2.28 +1.07", "C7 0.000 0.068 -2.983 -2.52 +2.32", "Si8 1.675 1.038 -2.536 +2.70 +1.04", "Si9 -1.674 1.035 -2.541 +2.70 +1.05", "Si10 -1.596 -0.848 2.719 +2.75 +0.58", "Si11 -0.001 -1.872 -2.552 +2.71 +0.99", "Si12 1.599 -0.848 2.725 +2.75 +0.58", "Si13 0.002 1.916 2.698 +2.75 +0.57", "Si14 1.561 -2.602 0.076 +2.74 +0.79", "Si15 -1.561 -2.603 0.072 +2.74 +0.79", "C16 -1.526 -2.571 1.964 -2.71 +0.78", "Si17 0.000 0.070 -4.982 +2.71 +1.13"]}, "references": {"F_C(+1)": "One F lies 0.86 Å from a 4-fold site of C, with 2 Si at 1.79 to 1.80 Å. The site of C that holds F is of kind 2 of 2, which has 4 Si at 1.89 Å in the perfect crystal.", "V_Si(+1)": "One V lies on a 4-fold site of Si, with 4 C at 1.91 to 1.92 Å. The site of Si that holds V is of kind 2 of 2, which has 4 C at 1.89 to 1.90 Å in the perfect crystal."}, "primitive_cell_Å": ["3.0779 0.0000 0.0000", "-1.5390 2.6655 0.0000", "0.0000 0.0000 10.0772"], "supercell_matrix": [[0, 4, 0], [2, -1, -1], [-5, -2, 0]], "nearest_image_Å": 12.3}, "run_times": ["r²SCAN relaxation in VASP, with core levels and a triplet's single point, 3 runs (160 to 161 atoms): 492 to 634 s each on 16 vCPUs (AMD EPYC).", "r²SCAN relaxation of the perfect cell in VASP, with core levels and Bader charges (160 atoms): 369 s on 16 vCPUs (AMD EPYC).", "r²SCAN single point in VASP, and its Bader charges in critic2, 4 runs (160 to 161 atoms): 160 to 255 s each on 16 vCPUs (AMD EPYC, Intel Xeon).", "r²SCAN single points without a core hole and with each, in VASP, from a semilocal warm-up, 4 runs (160 to 161 atoms): 423 to 1,542 s each on 16 vCPUs (AMD EPYC, Intel Xeon).", "HSE06 single point without a core hole, in VASP, from a semilocal warm-up, 4 runs (160 to 161 atoms): 336 to 651 s each on 16 vCPUs (AMD EPYC, Intel Xeon).", "HSE06 single point with a core hole, in VASP, from a semilocal warm-up, 7 runs (160 to 161 atoms): 606 to 6,292 s each on 16 vCPUs (AMD EPYC, Intel Xeon).", "PBEsol single points without a core hole and with each, in VASP, from a semilocal warm-up, 4 runs (160 to 161 atoms): 192 to 1,169 s each on 16 vCPUs (AMD EPYC).", "PBEsol single point without a core hole, in VASP, from a semilocal warm-up (160 atoms): 72 s on 16 vCPUs (AMD EPYC)."]}